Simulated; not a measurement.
{"formula": "C12H8CoN10", "space_group": "C2/m", "property": "band gap", "method": {"name": "HSE06, without phonons or spin–orbit coupling", "program": "dft", "known_error": "In our tests on 44 magnetic insulators of 3d metals, HSE06 missed the measured gap, mostly an edge of absorption, by 0.7 eV on average, and was usually too wide."}, "notes": ["The least direct gap is taken within one spin.", "HSE06's band edges were sought on its k-mesh, at points where the ground state's bands lie at or near their edges, and where its own levels pointed to a narrower gap. So a place that symmetry doesn't fix is usually taken from those bands, and is only rough.", "HSE06 can open a false gap in a magnetic chalcogenide, pnictide or intermetallic compound of V, Cr, Fe, Co or Ni that is really a metal, or make a real gap far too wide: in one of our tests three times the measured one.", "Excitations within a partly filled d shell can absorb light far below this gap.", "Coordinates of k are in the reciprocal axes of the conventional cell.", "The remaining notes are on the crystal's structure and ground state.", "r²SCAN+rVV10 can choose the wrong magnetic order, or give one to a crystal that really has none."], "caution": "The crystal's structure or ground state is in some doubt; see the notes after the results.", "structure": {"cell": {"a": 16.27, "b": 7.301, "c": 6.175, "beta": 106.2}, "sites": [["Co", "2a", 0, 0, 0], ["C", "4i", 0.1244, 0, 0.7566], ["C", "4i", 0.2054, 0, 0.7232], ["C", "4i", 0.2576, 0, 0.1212], ["C", "4i", 0.2747, 0, 0.9126], ["C", "8j", 0.0546, 0.3459, 0.3106], ["N", "4i", 0.1131, 0, 0.9631], ["N", "4i", 0.179, 0, 0.146], ["N", "4i", 0.4162, 0, 0.5935], ["N", "8j", 0.0332, 0.201, 0.2366], ["H", "4i", 0.0671, 0, 0.6174], ["H", "4i", 0.2106, 0, 0.5519], ["H", "4i", 0.3087, 0, 0.2777], ["H", "4i", 0.34, 0, 0.9028]], "relaxed_in": "r²SCAN+rVV10", "starting_structure": "a measured one from the Crystallography Open Database"}, "values": {"band_gap_eV": 3.04, "gap_type": "between opposite spins", "valence_top_at": "zone-boundary point k = (0.5, 0.5, 0)", "conduction_bottom_at": "Γ", "least_direct_gap_eV": 3.1, "least_direct_gap_at": "near k = (0, 0.4, 0)"}, "ground_state": {"method": "r²SCAN+rVV10", "program": "dft", "energy_above_hull_meV_per_atom": 331, "band_gap_eV": 1.36, "magnetic_order": "ferromagnetic"}, "notes_on_the_results": {"notes": ["The valence top is in the majority spin, and the conduction bottom in the other.", "The remaining notes are on the crystal's structure and ground state.", "Its volume ends 7% smaller than in the measured structure from which it began. The calculation leaves out thermal and zero-point expansion.", "An atom of Co has a shortest bond of 1.92 Å, against 2.11 in the starting structure. So it may have ended in a lower spin state than the real crystal's, and then the structure, moments and gap aren't the real one's."]}, "run_times": {"this_property": ["HSE06 single point with band energies (31 atoms, 30 k-points, bands at 4 k-points, spin-polarised): 1.7 min on 16 vCPUs (AMD EPYC)."]}}